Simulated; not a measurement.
{"formula": "MgMn3O7", "space_group": "R-3", "property": "band gap and magnetic moments under pressure", "method": {"name": "r²SCAN+U (U = 1.7 eV on Mn), from cells of slightly less and more volume with the shape and atoms relaxed, at 0 K", "program": "dft", "known_error": "In our tests of r²SCAN on nine mostly stiff crystals without moments, the gap's dE/d ln V was on average 1.0 eV from the measured one and its dE/dP 7 meV per GPa, though a soft crystal's error per GPa can be many times that, and those tests say nothing of a magnet's slopes."}, "notes": ["The remaining notes are on the crystal's structure and ground state.", "In our tests on oxides, the gap in r²SCAN with a U missed measured ones by 0.5 eV on average, and was about as often too wide as too narrow.", "r²SCAN+U can choose the wrong magnetic order, or give one to a crystal that really has none."], "structure": {"cell": {"a": 7.538, "c": 14.556}, "sites": [["Mg", "6c", 0, 0, 0.1299], ["Mn", "18f", 0.0502, 0.2449, 0.6649], ["O", "6c", 0, 0, 0.2664], ["O", "18f", 0.045, 0.2391, 0.3996], ["O", "18f", 0.0537, 0.258, 0.9291]], "relaxed_in": "r²SCAN+U (U = 1.7 eV on Mn)", "starting_structure": "a guess, made by putting other elements into another crystal's structure, and relaxing or resizing it with learned potentials"}, "values": {"gap_slope_with_pressure_meV_per_GPa": 14.5, "gap_slope_with_log_volume_eV": -1.34, "least_direct_gap_slope_with_log_volume_eV": -1.86, "log_moment_slope_with_log_volume": 0.23, "hydrostatic_bulk_modulus_GPa": 92.2}, "ground_state": {"method": "r²SCAN+U", "program": "dft", "energy_above_hull_meV_per_atom": 33, "band_gap_eV": 2.32, "magnetic_order": "ferromagnetic"}, "notes_on_the_results": {"notes": ["With 2% less and more volume (steps of 0.02 in ln V), and the shape and atoms relaxed, in the same magnetic order, the pressure changes by +1.92 and −1.77 GPa, which is a bulk modulus of 92.2 GPa. Each 1% of volume changes a by 0.14% and c by 0.72%.", "The r²SCAN+U gap changes by +25 meV when squeezed and by −29 meV when stretched, so dE/d ln V is −1.34 eV and dE/dP is 14.5 meV per GPa.", "The least direct gap changes by +35 meV when squeezed and by −40 meV when stretched, so its dE/d ln V is −1.86 eV and its dE/dP is 20.2 meV per GPa.", "The integral of the spin density's size, which is 0.89 μB per atom, changes by −0.45% when squeezed and by +0.47% when stretched, so d ln m/d ln V is 0.23. The net moment doesn't change."]}, "run_times": {"this_property": ["r²SCAN+U relaxation in a fixed cell, 5 runs (22 atoms, 162 k-points, spin-polarised): from 18 s (2 steps) to 37 s (4 steps) on 16 vCPUs (AMD EPYC), summing to 2.3 min.", "r²SCAN+U single point with band energies, 3 runs (22 atoms, 162 k-points, bands at 33 k-points, spin-polarised): 16 to 17 s each on 16 vCPUs (AMD EPYC), summing to 50 s.", "Together these used 50 vCPU-minutes."]}}